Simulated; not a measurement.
{"formula": "Cs2Na3Br5", "space_group": "C2/m", "property": "relaxed structure and formation energy", "method": {"name": "r²SCAN+rVV10", "program": "dft"}, "notes": ["A learned potential took the relaxation's first steps, and DFT finished it. No distortion of lower symmetry was looked for, except any that an order of spins or orbitals brings, so the crystal may be unstable against one.", "The hull is built from a list of measured and predicted phases of these elements, in the same method. Most of those were relaxed by a learned potential and then loosely by DFT, which in a few left the potential's cell as it was.", "A label such as Na1 counts that element's sites, in the structure's order.", "The formation energy is relative to bcc Cs, bcc Na and solid Br₂.", "The gap of a halide in r²SCAN+rVV10 is typically 25 to 35% too narrow, by our tests."], "caution": "Some of these results are doubtful; see the notes after them.", "structure": {"cell": {"a": 15.967, "b": 4.581, "c": 11.348, "beta": 124.94}, "sites": [["Cs", "4i", 0.1743, 0, 0.7695], ["Na", "2a", 0, 0, 0], ["Na", "4i", 0.3842, 0, 0.6214], ["Br", "2d", 0, 0.5, 0.5], ["Br", "4i", 0.1893, 0, 0.3155], ["Br", "4i", 0.424, 0, 0.0893]], "relaxed_in": "r²SCAN+rVV10", "before_relaxation": {"source": "a calculated one from the Alexandria database", "space_group": "C2/m", "cell": {"a": 16.211, "b": 4.759, "c": 11.476, "beta": 124.41}, "sites": [["Cs", "4i", 0.1739, 0, 0.7669], ["Na", "2a", 0, 0, 0], ["Na", "4i", 0.3834, 0, 0.6239], ["Br", "2d", 0, 0.5, 0.5], ["Br", "4i", 0.1884, 0, 0.3156], ["Br", "4i", 0.4234, 0, 0.0893]]}}, "values": {"formation_energy_eV_per_atom": -1.866, "energy_above_hull_meV_per_atom": 38, "cohesive_energy_eV_per_atom": 3.1, "band_gap_eV": 4.62, "gap_is_direct": true, "least_direct_gap_eV": 4.62, "density_g_per_cm3": 3.58, "volume_Å3_per_atom": 34.02, "magnetic_order": "none", "dimensions_of_bonding": 3, "is_polar": false, "nearest_neighbours_Å": {"Na–Br": 2.85, "Cs–Br": 3.53}, "neighbours": {"Cs": "7 Br at 3.53 to 3.65 Å", "Na1": "6 Br (4 at 3.03 and 2 at 3.09 Å) [NaBr₆ octahedron, angles 82 to 98°]", "Na2": "5 Br at 2.85 to 3.06 Å [NaBr₅ trigonal bipyramid]", "Br1": "2 Na at 2.87 Å (180° apart) and 4 Cs at 3.55 Å", "Br2": "4 Na (2 at 2.85, 1 at 3.06 and 1 at 3.09 Å) and 2 Cs at 3.65 Å", "Br3": "3 Na (1 at 2.94 and 2 at 3.03 Å) and 3 Cs (1 at 3.53 and 2 at 3.63 Å)"}, "lowest_mixture_of_other_formulas": [{"formula": "NaBr", "space_group": "Fm-3m", "share_of_atoms": 0.6, "formation_energy_eV_per_atom": -1.8, "structure_is_from": "the Materials Project"}, {"formula": "CsBr", "space_group": "Pm-3m", "share_of_atoms": 0.4, "formation_energy_eV_per_atom": -2.06, "structure_is_from": "the Materials Project"}], "energy_above_that_mixture_meV_per_atom": 38}, "notes_on_the_results": {"notes": ["Through its 6 Br, Na1 shares edges with 6 Na, and corners with 2 Na (Na–Br–Na 177°). Through its 5 Br, Na2 shares edges with 4 Na, and corners with 4 Na (Na–Br–Na 107 to 180°). That count leaves out Cs.", "Learned potentials relaxed some other structures of this formula and put them higher, and DFT didn't calculate them, so one may still be lower.", "The relaxed crystal is itself among the listed phases, one from Alexandria.", "No moments survive from a start with parallel spins.", "The band gap is direct, at Γ."], "on_the_method": {"known_error": "On compounds with a large volume per atom in our tests, it missed measured formation enthalpies by 0.06 eV per atom and volumes by 1.7% on average. Its competing phases and elements may have used any of our builds. Put on one zero, their energies agreed within 0.13 meV per atom in nine of ten, but about one magnetic run in fifty ended in another state."}}, "run_times": {"relaxation_and_ground_state": ["The learned potential PET-MAD, first guess at the structure, which DFT may not use (10 atoms): 11 s on 4 vCPUs (AMD EPYC).", "r²SCAN+rVV10 single point (10 atoms, 30 k-points, spin-polarised): 22 s on 4 vCPUs (Intel Xeon).", "r²SCAN+rVV10 single point (10 atoms, 120 k-points): 8 s on 16 vCPUs (Intel Xeon).", "r²SCAN+rVV10 relaxation (10 atoms, 30 k-points, 4 steps): 4 s on 16 vCPUs (Intel Xeon).", "r²SCAN+rVV10 single point with band energies (10 atoms, 30 k-points, bands at 83 k-points): 14 s on 16 vCPUs (Intel Xeon).", "r²SCAN+rVV10 single point with band energies (10 atoms, 30 k-points, bands at 21 k-points): 18 s on 4 vCPUs (Intel Xeon).", "Together these used 10 vCPU-minutes."]}}